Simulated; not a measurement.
{"formula": "C10H12BN3O2", "space_group": "Pc", "property": "electric field gradients and quadrupole couplings", "method": {"name": "r²SCAN+rVV10", "program": "dft", "known_error": "In our tests on 74 crystals, 83 quadrupole couplings of various elements lay typically 10% from the measured ones, and within 25% four times in five, though small ones can be far off."}, "notes": ["The gradients are for atoms at rest. Vzz is the tensor's principal value of largest size. A coupling is the size of eQVzz/h, for the isotope's tabulated quadrupole moment Q (Stone, IAEA, INDC(NDS)-0833, 2021). A site's number counts its element's sites in the structure's order.", "Our tests had no ²H, and no ¹⁴N in a molecule. Where water or a CH₃, NH₃ or NH₄ group turns, a measured coupling is an average, and can be far smaller.", "The remaining notes are on the crystal's structure and ground state.", "In a crystal of molecules, the gap in r²SCAN+rVV10 was typically 35 to 45% narrower than by G₀W₀ in our tests."], "caution": "Some of these results are doubtful; see the notes after them.", "values": {"sites": {"C1": {"Vzz_1e21_V_per_m2": 3.24, "asymmetry": 0.33}, "C2": {"Vzz_1e21_V_per_m2": 4.26, "asymmetry": 0.62}, "C3": {"Vzz_1e21_V_per_m2": 3.3, "asymmetry": 0.43}, "C4": {"Vzz_1e21_V_per_m2": 3.13, "asymmetry": 0.24}, "C5": {"Vzz_1e21_V_per_m2": 2.93, "asymmetry": 0.11}, "C6": {"Vzz_1e21_V_per_m2": 3.29, "asymmetry": 0.12}, "C7": {"Vzz_1e21_V_per_m2": 3.37, "asymmetry": 0.07}, "C8": {"Vzz_1e21_V_per_m2": 0.94, "asymmetry": 0.74}, "C9": {"Vzz_1e21_V_per_m2": 2.3, "asymmetry": 0.55}, "C10": {"Vzz_1e21_V_per_m2": 2.81, "asymmetry": 0.21}, "H1": {"Vzz_1e21_V_per_m2": 3.27, "asymmetry": 0.11, "isotope": "2H", "quadrupole_coupling_size_MHz": 0.226, "highest_NQR_line_MHz": 0.176}, "H2": {"Vzz_1e21_V_per_m2": 2.53, "asymmetry": 0.08, "isotope": "2H", "quadrupole_coupling_size_MHz": 0.175, "highest_NQR_line_MHz": 0.135}, "H3": {"Vzz_1e21_V_per_m2": 2.75, "asymmetry": 0.08, "isotope": "2H", "quadrupole_coupling_size_MHz": 0.19, "highest_NQR_line_MHz": 0.146}, "H4": {"Vzz_1e21_V_per_m2": 2.66, "asymmetry": 0.06, "isotope": "2H", "quadrupole_coupling_size_MHz": 0.184, "highest_NQR_line_MHz": 0.141}, "H5": {"Vzz_1e21_V_per_m2": 2.7, "asymmetry": 0.07, "isotope": "2H", "quadrupole_coupling_size_MHz": 0.187, "highest_NQR_line_MHz": 0.143}, "H6": {"Vzz_1e21_V_per_m2": 2.78, "asymmetry": 0.04, "isotope": "2H", "quadrupole_coupling_size_MHz": 0.192, "highest_NQR_line_MHz": 0.146}, "H7": {"Vzz_1e21_V_per_m2": 2.84, "asymmetry": 0.07, "isotope": "2H", "quadrupole_coupling_size_MHz": 0.196, "highest_NQR_line_MHz": 0.151}, "H8": {"Vzz_1e21_V_per_m2": 2.78, "asymmetry": 0.06, "isotope": "2H", "quadrupole_coupling_size_MHz": 0.192, "highest_NQR_line_MHz": 0.147}, "H9": {"Vzz_1e21_V_per_m2": 2.78, "asymmetry": 0.03, "isotope": "2H", "quadrupole_coupling_size_MHz": 0.192, "highest_NQR_line_MHz": 0.145}, "H10": {"Vzz_1e21_V_per_m2": 2.8, "asymmetry": 0.03, "isotope": "2H", "quadrupole_coupling_size_MHz": 0.194, "highest_NQR_line_MHz": 0.147}, "H11": {"Vzz_1e21_V_per_m2": 2.82, "asymmetry": 0.04, "isotope": "2H", "quadrupole_coupling_size_MHz": 0.195, "highest_NQR_line_MHz": 0.148}, "H12": {"Vzz_1e21_V_per_m2": 2.85, "asymmetry": 0.08, "isotope": "2H", "quadrupole_coupling_size_MHz": 0.197, "highest_NQR_line_MHz": 0.151}, "B": {"Vzz_1e21_V_per_m2": -1.33, "asymmetry": 0.78, "Vzz_axis": "towards a neighbouring C", "isotope": "11B", "quadrupole_coupling_size_MHz": 1.3, "highest_NQR_line_MHz": 0.714}, "O1": {"Vzz_1e21_V_per_m2": -11.4, "asymmetry": 0.96, "isotope": "17O", "quadrupole_coupling_size_MHz": 7.03, "highest_NQR_line_MHz": 1.87}, "O2": {"Vzz_1e21_V_per_m2": -14.1, "asymmetry": 0.41, "isotope": "17O", "quadrupole_coupling_size_MHz": 8.74, "highest_NQR_line_MHz": 2.54}, "N1": {"Vzz_1e21_V_per_m2": -8.66, "asymmetry": 0.69, "isotope": "14N", "quadrupole_coupling_size_MHz": 4.28, "highest_NQR_line_MHz": 3.94}, "N2": {"Vzz_1e21_V_per_m2": 7.17, "asymmetry": 0.47, "isotope": "14N", "quadrupole_coupling_size_MHz": 3.54, "highest_NQR_line_MHz": 3.08}, "N3": {"Vzz_1e21_V_per_m2": 4.11, "asymmetry": 0.69, "isotope": "14N", "quadrupole_coupling_size_MHz": 2.03, "highest_NQR_line_MHz": 1.87}}}, "structure": {"cell": {"a": 8.449, "b": 5.845, "c": 10.11, "beta": 105.49}, "sites": [["C", "2a", 0, 0.0589, 0], ["C", "2a", 0.0123, 0.4236, 0.1327], ["C", "2a", 0.3885, 0.0991, 0.2255], ["C", "2a", 0.4521, 0.2966, 0.3217], ["C", "2a", 0.6695, 0.4131, 0.0842], ["C", "2a", 0.7472, 0.2469, 0.0264], ["C", "2a", 0.761, 0.4169, 0.6673], ["C", "2a", 0.9, 0.1065, 0.399], ["C", "2a", 0.9188, 0.2481, 0.0517], ["C", "2a", 0.9309, 0.4126, 0.6903], ["H", "2a", 0.2213, 0.292, 0.5359], ["H", "2a", 0.2754, 0.4992, 0.3674], ["H", "2a", 0.3827, 0.3627, 0.7749], ["H", "2a", 0.4672, 0.2403, 0.4273], ["H", "2a", 0.5712, 0.3536, 0.3117], ["H", "2a", 0.5367, 0.4121, 0.0642], ["H", "2a", 0.6737, 0.1169, 0.9617], ["H", "2a", 0.6981, 0.288, 0.7116], ["H", "2a", 0.8156, 0.1996, 0.4446], ["H", "2a", 0.8258, 0.0198, 0.3077], ["H", "2a", 0.9792, 0.2306, 0.3683], ["H", "2a", 1.0015, 0.2779, 0.7537], ["B", "2a", 0.2023, 0.4182, 0.1406], ["O", "2a", 0.2472, 0.4557, 0.5329], ["O", "2a", 0.4565, 0.0896, 0.7364], ["N", "2a", 0.156, 0.0116, 0.0433], ["N", "2a", 0.2487, 0.1651, 0.1349], ["N", "2a", 0.3283, 0.4834, 0.2864]], "relaxed_in": "r²SCAN+rVV10", "starting_structure": "a measured one from the Crystallography Open Database"}, "ground_state": {"method": "r²SCAN+rVV10", "program": "dft", "energy_above_hull_meV_per_atom": 203, "magnetic_order": "none"}, "notes_on_the_results": {"notes": ["By Löwdin's projections, B's p orbital along the axis of Vzz holds 0.75 electrons, and the two across it 0.59 each on average. These counts move charge from anions to cations, so they compare only between sites with like neighbours, and to about 0.03 electron. In our tests an imbalance of under 0.2 electron followed the gradient poorly.", "Where the asymmetry is near 1, Vzz's sign and axis say little."]}, "run_times": {"this_property": ["r²SCAN+rVV10 single point with electric field gradients (56 atoms, 80 k-points): 20 s on 16 vCPUs (AMD EPYC).", "r²SCAN+rVV10 single point (56 atoms, 80 k-points): 36 s on 16 vCPUs (AMD EPYC).", "Together these used 15 vCPU-minutes."]}}